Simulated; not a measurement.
{"material": "amorphous SiO₂/largely crystalline HfO₂ with an oxide layer of 75% Dy and 25% Cs", "family": "dipole layers between amorphous silica and largely crystalline hafnia", "design": {"dopant": "Dy", "codopant": "Cs", "share": 25}, "added_cations_1e14_per_cm2": {"Cs": 1.81, "Dy": 5.44}, "method": "Learned potentials made this structure. NEP89 quenched the two films, and PET-MAD relaxed them, and then, with every mass set to 25 u, melted the middle of the stack at 5000 K, held it at 3200 K for 4.5 ps, cooled it to 1400 K in 9 ps and then to 100 K, and relaxed it. r²SCAN in our DFT code at 500 eV (PAW, Γ point, dipole correction) then relaxed it for up to 12 steps, towards 0.12 eV/Å. Atoms tagged 0 stayed where the potentials put them, and those tagged 2 moved as one body. The undoped stacks' and crystalline oxides' values were calculated beforehand in our DFT code, with the same PAW files. A threshold shift is the vacuum step of a blank, which is the same stack with a layer of HfO₂, less this stack's. The learned potential is poor for open 4f shells, so it melted Y in place of Dy, and only the DFT relaxation tells the two apart. There Dy is trivalent, with its 4f electrons held in the core, so their levels are left out of the gap.", "check_against_measurements": "This method missed its check: for six elements, differences between mean shifts were 0.32 V off, where 0.25 was allowed and predicting no change gives 0.44. That supports a large change's direction, and not its size. The other quantities are unchecked. No measured shift was compared for Cs. Measured with Dy alone, in other stacks: about −0.25 V from a 1 nm cap, of which an unknown share reached the interface (Van Elshocht et al., Journal of Vacuum Science and Technology B 27, 209, 2009).", "limits": "There is no silicon channel, gate metal or fixed charge, and the layer was put at the interface by hand. The potentials have no explicit long-range electrostatics. PET-MAD's energies favour large dipoles more than r²SCAN's do, so it probably exaggerates differences between layers. The slab's free faces can set its gap. The melt's height is fixed by an assumed volume for each oxide, which the added thickness mostly repeats.", "note": "This is one small glass. Its step scatters from glass to glass by 0.6 to 1.2 V, depending on the layer, so only the mean of many is a prediction. A state's shares are as our DFT code divides it among the atoms, and another division would give other shares.", "caution": "Some of these results are doubtful; see the notes after them.", "zero_of_the_shifts": "The blank only adds HfO₂ to HfO₂, which should shift nothing, yet its vacuum step lies 0.26 ± 0.05 V from that of the stack with no layer, for an unknown cause. So the zero of these shifts is unsure by about that much, and those from the blank were mostly more negative than the measured ones.", "threshold_shift_of_all_cells_V": {"mean": -0.76, "standard_error": 0.079, "cells": 125, "mean_from_the_stack_with_no_layer": -0.489}, "r2SCAN": {"vacuum_step_hafnia_less_silica_eV": -0.163, "slab_gap_eV": 3.934, "highest_filled_state_shares": {"O": 0.96, "Si": 0.0, "Hf": 0.04, "Cs": 0.0, "Dy": 0.0}, "lowest_empty_state_shares": {"O": 0.51, "Si": 0.03, "Hf": 0.36, "Cs": 0.03, "Dy": 0.07}, "threshold_shift_V": -1.514, "largest_force_left_eV_per_angstrom": 0.089, "dopants": {"Cs": {"effective_coordination_number": 7.13, "oxygen_bond_angstrom": 3.214, "share_of_its_oxygens_on_Si": 0.47, "share_of_its_oxygens_on_Hf": 0.67}, "Dy": {"effective_coordination_number": 5.18, "oxygen_bond_angstrom": 2.276, "share_of_its_oxygens_on_Si": 0.48, "share_of_its_oxygens_on_Hf": 0.59}}, "Si_O_Si_bridges": 42, "oxygens_on_one_Si": 12, "O_O_bonds": 0}, "structure_from_the_learned_potentials": {"cell_angstrom": [10.5, 10.5, 30.0], "elements": "O O O O Si O O Si Si Si O O Si O O O O Si Si O O O O O Si Si O Si O O O O O Si Si Si O Si Si Si Si O O O O O O Si O O O O O O O O O O Si Si Si O O Si O O Si O O O Si O O O Hf O O Hf O O O Hf O O Hf O Hf Hf O O O O Hf Hf Hf O O O Hf Hf O O O O O O O Hf Hf Hf Hf O O Hf Hf O O O O Hf O O Hf Hf O Hf O Hf O O O Hf O O O O O O Hf O O O O O Cs Dy Dy O O Dy Dy O O O O O O O O Cs Dy Dy", "tags": "010010111110011101101110100110101000000001110010011010100001000001101110212112121222212221121112211222222211111112221111121121121212121222221211111111111111111111", "positions_angstrom": [[6.782, 2.084, 7.704], [8.285, 8.029, 12.208], [2.41, 1.189, 8.501], [6.141, 0.869, 5.464], [4.904, 8.4, 14.449], [6.708, 7.78, 6.732], [4.124, 10.358, 10.375], [9.2, 2.617, 12.778], [9.317, 6.215, 9.362], [0.399, 0.991, 11.643], [4.101, 7.898, 15.806], [4.824, 8.987, 5.585], [7.979, 6.825, 7.151], [6.039, 3.901, 11.393], [4.868, 6.084, 10.11], [3.65, 3.704, 12.894], [10.348, 5.186, 8.386], [2.679, 0.277, 9.832], [9.711, 7.278, 12.141], [9.706, 1.882, 8.106], [1.913, 1.064, 11.035], [8.415, 5.654, 15.517], [10.138, 6.814, 10.618], [5.014, 4.557, 7.901], [5.373, 0.438, 11.223], [10.426, 5.354, 6.77], [1.465, 5.712, 6.319], [4.555, 3.294, 11.634], [2.062, 9.316, 9.568], [2.702, 5.34, 8.596], [6.137, 9.749, 11.977], [10.083, 3.88, 6.214], [1.204, 3.134, 14.757], [9.359, 0.531, 8.941], [7.016, 2.098, 6.091], [4.957, 0.007, 6.192], [5.346, 5.989, 5.642], [6.513, 0.741, 8.561], [1.21, 9.049, 8.224], [5.143, 7.518, 6.252], [9.977, 2.309, 6.56], [7.987, 5.504, 10.164], [4.793, 7.445, 13.158], [0.499, 8.166, 12.636], [9.336, 6.486, 6.275], [7.905, 10.429, 8.58], [4.763, 1.687, 12.084], [2.366, 6.455, 7.469], [0.948, 1.643, 6.225], [8.575, 3.33, 11.452], [6.256, 1.172, 10.078], [7.331, 5.355, 7.34], [6.44, 8.48, 15.017], [8.602, 1.874, 5.751], [3.866, 3.571, 10.177], [1.222, 7.476, 8.015], [6.362, 3.542, 5.691], [3.753, 7.246, 7.115], [2.174, 0.802, 6.905], [7.512, 4.509, 11.394], [5.979, 4.816, 6.621], [10.334, 9.829, 8.5], [5.356, 10.391, 7.79], [4.13, 4.898, 9.217], [1.809, 9.721, 6.877], [4.236, 9.909, 14.29], [8.623, 5.24, 14.002], [3.577, 0.885, 6.085], [9.786, 0.692, 10.522], [7.414, 5.414, 12.799], [0.513, 9.24, 13.837], [8.545, 7.534, 8.47], [7.623, 5.616, 22.709], [1.175, 4.575, 17.171], [2.371, 6.735, 23.006], [0.144, 4.742, 19.6], [7.286, 1.39, 18.626], [9.373, 1.483, 23.007], [8.923, 6.888, 20.66], [7.62, 8.142, 22.517], [1.079, 1.826, 18.711], [4.121, 4.151, 24.106], [4.113, 2.894, 22.523], [5.871, 8.107, 24.469], [2.37, 1.486, 23.007], [7.569, 6.704, 18.378], [5.873, 6.733, 23.001], [4.12, 9.4, 24.104], [2.374, 5.301, 24.536], [9.649, 9.133, 14.715], [10.306, 7.415, 17.92], [0.618, 8.141, 22.52], [7.313, 5.776, 20.144], [3.313, 9.956, 16.133], [4.229, 3.0, 20.403], [5.874, 5.299, 24.53], [0.619, 2.892, 22.525], [3.705, 9.805, 19.87], [5.487, 0.262, 19.129], [5.872, 1.484, 23.006], [9.372, 2.856, 24.478], [2.369, 8.108, 24.475], [5.871, 0.048, 24.532], [2.372, 0.05, 24.534], [4.121, 0.369, 22.714], [7.621, 2.892, 22.522], [5.857, 1.445, 20.875], [0.758, 3.06, 20.359], [7.567, 2.582, 20.282], [8.564, 1.074, 17.006], [1.698, 0.06, 19.498], [6.725, 9.104, 19.253], [8.727, 9.502, 17.45], [0.621, 9.397, 24.105], [7.622, 9.396, 24.103], [9.372, 0.046, 24.534], [9.822, 6.015, 13.193], [2.648, 4.113, 20.021], [2.462, 6.955, 20.773], [0.1, 9.135, 16.709], [8.121, 4.158, 19.19], [7.622, 0.367, 22.716], [4.131, 7.862, 20.356], [0.96, 2.62, 16.608], [9.37, 8.105, 24.472], [8.886, 8.381, 19.248], [2.779, 1.356, 15.815], [7.623, 4.15, 24.102], [5.784, 6.812, 20.898], [9.37, 5.299, 24.532], [0.002, 0.645, 16.47], [0.622, 4.148, 24.109], [2.339, 1.565, 20.889], [5.87, 2.859, 24.474], [4.392, 1.953, 18.752], [0.622, 0.365, 22.714], [0.623, 5.614, 22.716], [2.37, 2.858, 24.479], [9.373, 6.733, 23.003], [4.113, 8.144, 22.52], [9.442, 2.034, 20.789], [4.12, 5.618, 22.715], [8.725, 1.12, 12.956], [9.438, 2.944, 16.942], [5.538, 3.038, 16.141], [5.903, 7.968, 17.313], [2.473, 1.97, 13.653], [1.909, 9.607, 17.666], [0.805, 0.136, 13.027], [6.067, 7.361, 11.505], [1.904, 5.855, 18.918], [1.565, 9.036, 15.068], [0.294, 2.477, 12.305], [4.959, 10.04, 17.298], [7.452, 0.869, 15.502], [5.961, 4.059, 20.438], [8.916, 3.628, 13.994], [4.181, 7.068, 18.545], [10.468, 9.605, 19.689], [2.229, 5.898, 14.236], [7.684, 9.922, 13.824], [9.389, 5.112, 17.544]]}, "structure_after_r2SCAN": {"cell_angstrom": [10.5, 10.5, 30.0], "elements": "O O O O Si O O Si Si Si O O Si O O O O Si Si O O O O O Si Si O Si O O O O O Si Si Si O Si Si Si Si O O O O O O Si O O O O O O O O O O Si Si Si O O Si O O Si O O O Si O O O Hf O O Hf O O O Hf O O Hf O Hf Hf O O O O Hf Hf Hf O O O Hf Hf O O O O O O O Hf Hf Hf Hf O O Hf Hf O O O O Hf O O Hf Hf O Hf O Hf O O O Hf O O O O O O Hf O O O O O Cs Dy Dy O O Dy Dy O O O O O O O O Cs Dy Dy", "tags": "010010111110011101101110100110101000000001110010011010100001000001101110212112121222212221121112211222222211111112221111121121121212121222221211111111111111111111", "positions_angstrom": [[6.782, 2.084, 7.704], [8.22, 8.16, 11.995], [2.41, 1.189, 8.501], [6.141, 0.869, 5.464], [4.732, 8.675, 14.182], [6.708, 7.78, 6.732], [4.092, 10.387, 10.356], [9.246, 2.83, 12.645], [9.322, 6.232, 9.328], [0.333, 1.104, 11.623], [3.976, 8.17, 15.554], [4.824, 8.987, 5.585], [7.979, 6.825, 7.151], [6.089, 3.824, 11.26], [4.88, 6.069, 10.094], [3.757, 3.852, 12.867], [10.348, 5.186, 8.386], [2.637, 0.285, 9.84], [9.647, 7.431, 12.022], [9.706, 1.882, 8.106], [1.86, 1.087, 11.008], [8.083, 5.863, 15.3], [10.138, 6.841, 10.569], [5.014, 4.557, 7.901], [5.312, 0.505, 11.196], [10.426, 5.354, 6.77], [1.465, 5.712, 6.319], [4.582, 3.356, 11.594], [2.063, 9.31, 9.562], [2.702, 5.34, 8.596], [6.109, 9.847, 11.944], [10.083, 3.88, 6.214], [1.148, 3.397, 14.488], [9.359, 0.531, 8.941], [7.016, 2.098, 6.091], [4.957, 0.007, 6.192], [5.346, 5.989, 5.642], [6.513, 0.741, 8.561], [1.21, 9.049, 8.224], [5.143, 7.518, 6.252], [9.977, 2.309, 6.56], [7.944, 5.572, 10.019], [4.664, 7.624, 12.962], [0.411, 8.362, 12.486], [9.336, 6.486, 6.275], [7.905, 10.429, 8.58], [4.705, 1.753, 12.041], [2.366, 6.455, 7.469], [0.948, 1.643, 6.225], [8.642, 3.511, 11.3], [6.224, 1.204, 10.055], [7.331, 5.355, 7.34], [6.264, 8.806, 14.757], [8.602, 1.874, 5.751], [3.843, 3.58, 10.157], [1.222, 7.476, 8.015], [6.362, 3.542, 5.691], [3.753, 7.246, 7.115], [2.174, 0.802, 6.905], [7.477, 4.588, 11.232], [5.979, 4.816, 6.621], [10.334, 9.829, 8.5], [5.356, 10.391, 7.79], [4.13, 4.898, 9.217], [1.809, 9.721, 6.877], [3.967, 10.129, 13.98], [8.463, 5.429, 13.836], [3.577, 0.885, 6.085], [9.754, 0.711, 10.502], [7.304, 5.563, 12.586], [0.407, 9.388, 13.731], [8.545, 7.534, 8.47], [7.423, 6.098, 22.328], [0.938, 4.932, 16.841], [2.171, 7.217, 22.625], [-0.072, 5.165, 19.279], [7.092, 1.78, 18.285], [9.173, 1.965, 22.626], [8.747, 7.3, 20.359], [7.421, 8.624, 22.136], [0.916, 2.214, 18.376], [3.921, 4.633, 23.725], [3.913, 3.377, 22.142], [5.672, 8.59, 24.088], [2.171, 1.968, 22.626], [7.408, 7.115, 18.114], [5.673, 7.216, 22.62], [3.921, 9.882, 23.722], [2.174, 5.783, 24.154], [9.509, 9.306, 14.545], [10.143, 7.725, 17.67], [0.418, 8.623, 22.138], [7.125, 6.157, 19.874], [3.145, 10.188, 15.906], [4.014, 3.433, 20.019], [5.675, 5.781, 24.148], [0.42, 3.374, 22.143], [3.523, 10.246, 19.547], [5.286, 0.684, 18.792], [5.673, 1.966, 22.624], [9.172, 3.338, 24.096], [2.169, 8.59, 24.094], [5.672, 0.53, 24.151], [2.173, 0.532, 24.152], [3.921, 0.851, 22.332], [7.421, 3.374, 22.14], [5.641, 1.886, 20.508], [0.57, 3.492, 20.002], [7.366, 2.986, 19.92], [8.368, 1.404, 16.702], [1.508, 0.471, 19.197], [6.532, 9.528, 18.98], [8.465, 9.81, 17.119], [0.422, 9.879, 23.723], [7.422, 9.878, 23.721], [9.173, 0.528, 24.153], [9.703, 6.229, 13.135], [2.442, 4.555, 19.616], [2.255, 7.422, 20.393], [-0.078, 9.456, 16.564], [7.92, 4.565, 18.868], [7.422, 0.849, 22.334], [3.941, 8.29, 19.985], [0.742, 2.961, 16.329], [9.171, 8.587, 24.091], [8.606, 8.776, 18.975], [2.628, 1.576, 15.596], [7.424, 4.632, 23.721], [5.598, 7.245, 20.523], [9.171, 5.781, 24.15], [-0.19, 0.962, 16.207], [0.422, 4.63, 23.727], [2.173, 2.031, 20.523], [5.671, 3.341, 24.092], [4.212, 2.374, 18.37], [0.422, 0.847, 22.333], [0.424, 6.096, 22.334], [2.171, 3.341, 24.098], [9.174, 7.215, 22.621], [3.913, 8.626, 22.138], [9.251, 2.461, 20.411], [3.921, 6.1, 22.333], [8.814, 1.317, 12.815], [9.241, 3.277, 16.666], [5.38, 3.521, 15.782], [5.782, 8.342, 17.023], [2.445, 2.13, 13.496], [1.768, 9.955, 17.444], [0.75, 0.31, 13.02], [6.054, 7.459, 11.432], [1.649, 6.31, 18.561], [1.406, 9.153, 14.981], [0.325, 2.651, 12.145], [4.816, 10.377, 16.989], [7.272, 1.212, 15.182], [5.747, 4.48, 20.064], [8.855, 3.842, 13.83], [4.014, 7.49, 18.192], [10.234, 10.044, 19.208], [2.177, 6.088, 13.991], [7.618, 10.164, 13.665], [9.199, 5.471, 17.275]]}, "notes_on_the_results": {"known_limit": "Where our DFT code holds a lanthanide's 4f shell in the core, it uses pslibrary's PAW files with an added f projector. That projector was set by agreement with VASP, so a repeat in VASP isn't wholly independent. "}, "run_times": ["melt and quench of 2 cells with the learned potential PET-MAD, 64 runs (162 atoms): 1,912 to 5,877 s each on 4 vCPUs (AMD EPYC, Intel Xeon).", "r²SCAN relaxation in our DFT code, 126 runs (162 atoms): 134 to 1,678 s each on 16 vCPUs (AMD EPYC, Intel Xeon).", "HSE06 single point in our DFT code, 4 runs (162 atoms): 499 to 772 s each on 16 vCPUs (AMD EPYC)."]}